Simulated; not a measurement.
{"formula": "Zr2Ni3Zn", "space_group": "P6_3/mmc", "property": "optical response and colour of a metal", "method": {"name": "r²SCAN", "program": "dft", "known_error": "In our tests on 21 metals, its reflectance near 633 nm missed the measured one by 4 percentage points in the median, but by 19 to 28 in copper, TiN and AuAl₂, and in an earlier test by 38 in VN."}, "notes": ["The spectrum is that of independent particles, without local fields or spin–orbit coupling. The free electrons' damping isn't calculated, but taken as 0.1 eV. The transitions between bands are smeared by 0.1 eV, and their lifetimes, which would smooth peaks and dips, are left out.", "A reflectance is a flat surface's at normal incidence, and the colour is that of its mirror reflection in daylight. They and ε are means over polarisations. The film is free-standing and has that mean ε, and the sunlight is AM1.5G. The sphere is far smaller than the wavelength, and a value for a range is a mean over photon energy.", "The lowest plasmon is taken as the first energy at which ε₁ rises through zero with an ε₂ under 2, or under 5 if that zero is sharp. The strongest peak of energy loss can lie far higher. Over 8 eV ε₁ often grazes zero, so the plasmon can be many eV wide, and another zero could have counted. Its energy hasn't been tested against measurement."], "structure": {"cell": {"a": 5.001, "c": 7.916}, "sites": [["Zr", "4f", "1/3", "2/3", 0.0588], ["Ni", "6h", 0.83, 0.66, 0.25], ["Zn", "2a", 0, 0, 0]], "relaxed_in": "r²SCAN", "starting_structure": "a calculated one from the Alexandria database"}, "values": {"unscreened_plasma_energy_of_free_electrons_eV": 3.27, "least_unscreened_plasma_energy_over_polarisations_eV": 3.11, "polarisation_of_plasmon_and_onset": "along c", "lowest_plasmon_eV": 15.49, "interband_onset_eV": null, "reflectance_percent": {"450 nm": 59, "550 nm": 65, "633 nm": 64, "650 nm": 63}, "permittivity_at_633_nm": {"ε1": -5.6, "ε2": 31}, "interband_ε2": {"0.5 eV": 76, "0.75 eV": 56, "1 eV": 64, "1.25 eV": 49, "1.5 eV": 35, "2 eV": 30, "3 eV": 14, "5 eV": 6.4}, "plasmonic_quality_−ε1/ε2_at_633_nm": 0.18, "colour_CIELAB": {"L*": 84, "a*": -2, "b*": 5, "C*": 5}, "sunlight_absorbed_by_an_opaque_piece_percent": 35, "daylight_through_a_10_nm_film_percent": 17, "width_of_hyperbolic_range_eV": 0.0, "absorption_of_a_small_sphere_in_water_um2_per_um3": {"400 to 700 nm": 14, "700 to 1350 nm": 3.6}, "mean_interband_ε2_from_800_to_2500_nm": 54}, "ground_state": {"method": "r²SCAN", "program": "dft", "energy_above_hull_meV_per_atom": 63, "magnetic_order": "none"}, "notes_on_the_results": {"notes": ["The free electrons' plasma energy is 3.27 eV (3.1 across c and 3.6 along c). The plasmon is given for light polarised along c, where the crystal conducts best. That polarisation's ε₁ first rises through zero at 0.80 eV, but with an ε₂ of 45 that is too damped to count as a plasmon. The lowest zero that is sharp, or has little loss, is the plasmon at 15.49 eV.", "For light polarised along c, the ε₂ of the transitions between bands is already over 1 at 0.3 eV, the lowest energy that is looked at, so no onset is given. A clear window, in which it stays under 1 just above the plasmon, is looked for only where the plasmon lies under 5 eV.", "At 633 nm, depending on the polarisation, it reflects 65% across c and 62% along c, a contrast of 3 points.", "The absorption of a small sphere of it in water has no strong, clear peak between 0.5 and 5 eV, but rises to 83 μm² per μm³ by 5 eV. The sphere's plasmon needs ε₁ near −3.5 and a small ε₂.", "From 7.39 eV to 8 eV, the highest that is looked at, ε₁ is negative for one polarisation and positive for another, and that is the widest of several such stretches. But to count as hyperbolic it has to be larger in size than ε₂ in both, and no such range is 0.05 eV wide. Within that stretch it comes nearest at 7.96 eV, where ε is 0.22 + 4.1i across c and −1.1 + 5.3i along c."]}, "run_times": {"this_property": ["r²SCAN single point with independent-particle optics (12 atoms, 486 k-points, 197 bands, k·p interpolation between the k-points): 1.9 min on 4 vCPUs (AMD EPYC)."]}}